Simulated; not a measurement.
{"film": "amorphous ZnSnO₃", "gas": "Ne", "method": "Plane-wave PAW DFT in VASP 6.6.1, at Γ, in fixed periodic cells with one neutral molecule or atom of the gas. The learned potential PET-MAD-S 1.6, with D3, proposed the sites and paths, and chose the optimiser's steps. Any structure here was then relaxed on r²SCAN+rVV10's own forces, with a cutoff of 400 eV and VASP's standard PAW datasets for most non-metals. Those settings also gave the vibrations, and leave multiple bonds such as N₂'s about 1% too long. Energies are single points at those structures, with more accurate datasets and a cutoff of 600 eV, in r²SCAN+rVV10, rev-vdW-DF2, PBE0-D3(BJ) and r²SCAN. The last lacks long-range dispersion, and any of them may prefer another site or path than the first's. Spin is assumed to be absent. Energies have no zero-point or thermal term, unless they say so.", "cells": "The film is modelled by 6 periodic cells, with no surface, which were chosen from 8 for a low energy and a wide gap. First the learned potential PET-MAD-S 1.6 quenched them from the melt at a median of about 60 K/ps, with springs to keep hot anions from pairing. r²SCAN, in an earlier build of our DFT code, then aged each by keeping whichever of over 100 local disturbances lowered it, and r²SCAN+rVV10 relaxed it to zero stress. This case tried 5 of them, with their atoms relaxed again in VASP.", "check_against_measurements": "This case has no verdict of its own. r²SCAN+rVV10's medians, with zero-point energy, were compared with measurements by marks that were set beforehand. Plain, melt-quenched amorphous SiO₂ passes, against silica glass. For He, Ne, H₂, O₂, Ar and N₂ the barriers to diffusion are off by 0.11 eV (14%) on average, and the permeabilities, at 200 to 1,000 °C, by a factor of 5. With Kr too, the permeabilities' activation energies are off by 0.16 eV (19%). Ar's barriers are too high, and O₂'s and N₂'s too low. SiO₂ of ordinary density that was built by bond switching is too open: its permeabilities are about 30 times too high, and their activation energies just miss their mark of 25%. A looser set of four barriers to diffusion, whose real films may differ from these cells, is off by 44%, and misses its mark of 35%. He's in amorphous ZrSiO₄ is within 1%, and water's is too low by under 10% in SiO₂ and by about a quarter in porous SiCOH, but H₂'s in hydrogenated carbon is six times too high. Against membranes that probably have pores or defects, with no mark, the activation energies of He and H₂ in SiC:H are six to eight times too high, and in the most methylated SiCOH, He's is about 20% too high and CO₂'s a third of the measured one. So a deposited film may pass a gas far more easily than these cells do.", "known_errors": "These are of the barrier to permeation in r²SCAN+rVV10, with percentages of the values' mean size. A case's cells scatter by 0.42 eV (37%) on average, as a standard deviation, so a median of five is itself rough. In cells of 22 films, nearly all of light elements, eight k-points or single points in a second code (our DFT code) each moved it by under 0.01 eV (under 1%) on average. Relaxing at the final settings moved it by 0.02 eV (1%), mostly through one cell that fell by a fifth. In the learned potential, eight copies of the cell with one molecule lowered it by 0.04 eV (3%) on average, and by up to 0.12 eV, in the 20 that converged. A harder search from another seed gave the same value, to 0.03 eV, in 24 of 28 cells, a lower one in two, a higher one in one, and no path in one. ", "film_alone": {"atoms_in_a_cell": {"O": 63, "Sn": 21, "Zn": 21}, "density_g_per_cm3": 6.34, "median_gap_at_Γ_eV": {"r²SCAN+rVV10": 1.23, "rev-vdW-DF2": 0.78, "PBE0-D3(BJ)": 3.14, "r²SCAN": 1.27}}, "definitions": "A cell's path is the lowest that was found on which the gas can go on without end, in any one direction, through the periodic film. A window is a narrow place between two voids, and a top is a maximum of the energy along a path. The barrier to permeation is the highest top's energy minus the free gas's, and is negative where the whole path lies below that. The barrier to diffusion is that top's energy minus the cell's lowest site's, for a gas that has come to equilibrium among the sites. The gas has to stay whole, with no new covalent bond, though it may bind to a metal's ion, and H₂O, NH₃, HF and H₂ to any cation. Nothing here includes pinholes, cracks, grain boundaries, pores wider than a cell or transport after a reaction, any of which can carry far more in a real film. The potential searched the windows, dropping any hop in which the gas reacts, and it alone shows that a path joins up. DFT converged those of its tops that could be the highest, and their rivals, and then relaxed to both sides of the highest. A ring is a loop of the film's bonds at that top. The gas is followed in straight lines from the top to the minima on both sides, and may cross the smallest ring well before or after the top, which counts only if that ring is still whole. A larger ring is also named if one was found around the gas at the top. A top's lowest vibration is taken for the one along the path, and is left out. The gas's vibrations are harmonic, with the film held. One whose force constant is negative or under 0.05 eV/Å² is listed as soft, and is raised to that wherever it's used. The film's strain energy is that of its atoms as they stand, with the gas taken away, minus the relaxed film's. Two of the film's atoms count as bonded up to 0.33 Å beyond their covalent radii's sum, but not a metal to a metal, Si or Ge, nor two cations that only share an edge. A bond is listed as broken or made only if their distance also changes by more than 0.5 Å.", "cells_with_a_value": 3, "doubts": ["Some of these results are doubtful; see the notes after them."], "median_barrier_to_permeation_eV": {"r²SCAN+rVV10": 2.1, "rev-vdW-DF2": 2.28, "PBE0-D3(BJ)": 2.42, "r²SCAN": 2.28}, "methods_with_dispersion_agree_on_that": {"on_the_sign": true, "spread_eV": 0.32, "as_a_percent_of_r²SCAN+rVV10's": 15}, "median_barrier_to_diffusion_eV": {"r²SCAN+rVV10": 1.57, "rev-vdW-DF2": 1.58, "PBE0-D3(BJ)": 1.7, "r²SCAN": 1.59}, "r²SCAN+rVV10's_medians_with_the_gas's_zero-point_energy_eV": {"permeation": 2.14, "diffusion": 1.58}, "rough_permeability": {"about": "By transition-state theory at each cell's highest top alone: (kT/h) × (q_top/q_gas) × exp(−E/kT) × L²/(3V) ÷ RT. E is the barrier to permeation with no zero-point energy, L the path's repeat and V the cell's volume. q_top is the partition function of the gas's vibrations there, less the lowest, and q_gas the free ideal gas's in a unit volume, both from the bottoms of their wells. Every method takes r²SCAN+rVV10's vibrations. For a dilute gas, the flux through a film is this times the difference in pressure, divided by the thickness. It leaves out other paths and tops, tunnelling, the film's own motion and any change in the film on heating. It's therefore uncertain by a power of ten at best, and by many where the barrier is high, the film is cold or the cells differ.", "median_log10_of_mol_per_m_s_Pa": {"25 °C": {"r²SCAN+rVV10": -49.8, "rev-vdW-DF2": -52.8, "PBE0-D3(BJ)": -55.2, "r²SCAN": -52.8}, "200 °C": {"r²SCAN+rVV10": -36.5, "rev-vdW-DF2": -38.5, "PBE0-D3(BJ)": -39.9, "r²SCAN": -38.4}, "400 °C": {"r²SCAN+rVV10": -29.8, "rev-vdW-DF2": -31.2, "PBE0-D3(BJ)": -32.1, "r²SCAN": -31.1}}, "r²SCAN+rVV10's_in_each_cell": {"25 °C": [-57.5, -49.8, -47.8], "200 °C": [-41.4, -36.5, -35.3], "400 °C": [-33.3, -29.8, -28.9]}}, "by_cell": {"cell 2": {"search": "The potential tried 74 windows and relaxed 139 hops among 60 sites, in 67,210 force calls. The path repeats after 10.8 Å. DFT was run at 2 of its 11 tops, and at 14 of rival paths.", "highest_top": {"energy_above_the_free_gas_eV": {"r²SCAN+rVV10": 2.55, "rev-vdW-DF2": 2.74, "PBE0-D3(BJ)": 2.8, "r²SCAN": 2.72}, "r²SCAN+rVV10": {"it_is": "a converged saddle", "zero-point_energy_above_the_free_gas's_eV": 0.04, "gas's_wavenumbers_per_cm": [170, 440], "nearest_contacts_Å": "Ne···O 2.18, Ne···O 2.24, Ne···O 2.51, Ne···O 2.54, Ne···Zn 2.61, Ne···O 2.66", "gas's_Bader_charge": -0.06, "from_its_centre_to_the_untouched_film's_nearest_atom_Å": 1.44, "film's_largest_move_Å": "Zn 1.34", "film's_strain_energy_eV": 1.56, "film's_bonds_changed": {"broken": {"Zn–O": 2}, "made": {"Zn–O": 3}}, "film's_atoms_within_4_Å_of_that_centre": "O 1.43 -1.27 -1.07; O -1.70 1.20 0.84; O -0.60 -1.70 1.76; O 1.48 1.93 0.74; Zn -0.15 1.96 1.72; O -0.07 1.65 -2.08; Zn 2.33 -1.34 0.54; Sn -2.33 -0.65 1.44; Sn 1.49 0.23 -2.38; O -2.57 -1.25 -0.51; Sn -1.96 1.93 -1.05; Zn 1.00 3.12 -0.96; Zn -1.74 -2.77 -1.27; O 0.22 0.93 3.41; Zn 0.94 -2.94 -1.78; Zn -0.15 -1.02 3.54; O 2.65 1.79 -1.91; O -2.62 0.81 -2.59; O -1.12 3.65 -0.40; Zn -0.44 -3.63 1.19; O 0.39 -0.64 -3.79; O 2.94 -1.35 2.32"}}, "barrier_to_diffusion_eV": {"r²SCAN+rVV10": 2.31, "rev-vdW-DF2": 2.32, "PBE0-D3(BJ)": 2.32, "r²SCAN": 2.31}, "the_step_across_that_top_in_r²SCAN+rVV10": {"gas's_move_Å": 3.9, "film's_largest_move_Å": 1.5, "smallest_ring_found_that_the_gas_passes_through": "Sn₃Zn₂O₅", "larger_ring_found_around_the_gas_at_the_top": "Sn₂Zn₄O₆", "top_above_the_minima_on_its_two_sides,_at_the_relaxations'_settings_eV": [1.39, 1.3]}}, "cell 3": {"search": "The potential tried 71 windows and relaxed 44 hops among 36 sites, in 20,552 force calls. The path repeats after 14.8 Å. DFT was run at 3 of its 14 tops, and at 0 of rival paths.", "highest_top": {"energy_above_the_free_gas_eV": {"r²SCAN+rVV10": 2.1, "rev-vdW-DF2": 2.2, "PBE0-D3(BJ)": 2.42, "r²SCAN": 2.28}, "r²SCAN+rVV10": {"it_is": "a converged saddle", "zero-point_energy_above_the_free_gas's_eV": 0.04, "gas's_wavenumbers_per_cm": [260, 430], "nearest_contacts_Å": "Ne···O 2.20, Ne···O 2.28, Ne···O 2.39, Ne···O 2.52, Ne···O 2.57, Ne···Sn 2.63", "gas's_Bader_charge": -0.07, "from_its_centre_to_the_untouched_film's_nearest_atom_Å": 1.63, "film's_largest_move_Å": "O 0.61", "film's_strain_energy_eV": 0.87, "film's_bonds_changed": "none", "film's_atoms_within_4_Å_of_that_centre": "O -0.04 1.26 -1.81; O -0.43 -1.29 1.83; O 2.08 0.91 0.76; O -2.29 -1.06 -0.08; O -0.07 -2.13 -1.43; Sn -2.16 0.20 1.49; Sn 1.74 1.70 -1.13; Sn 1.42 -0.40 2.29; Sn -0.95 -2.60 0.31; O -0.81 1.31 2.48; Zn -0.28 -0.30 -2.90; O -2.57 1.83 0.30; Zn -1.48 2.62 -1.41; Zn -2.96 -0.53 -1.72; O 3.10 0.50 -2.02; O 2.91 -2.29 -1.14; O 2.33 -2.17 2.35; O -2.75 1.43 -2.47"}}, "barrier_to_diffusion_eV": {"r²SCAN+rVV10": 1.57, "rev-vdW-DF2": 1.4, "PBE0-D3(BJ)": 1.7, "r²SCAN": 1.59}, "the_step_across_that_top_in_r²SCAN+rVV10": {"gas's_move_Å": 3.7, "film's_largest_move_Å": 0.3, "smallest_ring_found_that_the_gas_passes_through": "Sn₃ZnO₄", "larger_ring_found_around_the_gas_at_the_top": "Sn₄ZnO₅", "top_above_the_minima_on_its_two_sides,_at_the_relaxations'_settings_eV": [1.27, 0.99]}}, "cell 4": {"search": "The potential tried 73 windows and relaxed 83 hops among 48 sites, in 38,114 force calls. The path repeats after 10.9 Å. DFT was run at 4 of its 8 tops, and at 5 of rival paths. It found a dip beside the highest, and so searched on beyond that.", "highest_top": {"energy_above_the_free_gas_eV": {"r²SCAN+rVV10": 1.98, "rev-vdW-DF2": 2.28, "PBE0-D3(BJ)": 2.16, "r²SCAN": 2.12}, "r²SCAN+rVV10": {"it_is": "a converged saddle", "zero-point_energy_above_the_free_gas's_eV": 0.03, "gas's_wavenumbers_per_cm": [260, 290], "nearest_contacts_Å": "Ne···Zn 2.11, Ne···Zn 2.38, Ne···O 2.42, Ne···O 2.45, Ne···O 2.45, Ne···O 2.46", "gas's_Bader_charge": -0.05, "from_its_centre_to_the_untouched_film's_nearest_atom_Å": 1.04, "film's_largest_move_Å": "Zn 1.24", "film's_strain_energy_eV": 1.27, "part_of_that_which_stays_once_the_film_is_relaxed_without_the_gas_eV": 0.25, "film's_bonds_changed": {"broken": {"Zn–O": 3}, "made": {"Sn–O": 2, "Zn–O": 2}}, "film's_atoms_within_4_Å_of_that_centre": "Zn 0.03 0.08 -2.11; Zn -0.45 -1.47 1.82; O 1.03 2.10 0.63; O -2.13 1.20 0.12; O 1.38 -0.47 1.97; O -1.16 -2.16 0.18; O 2.04 -1.15 -0.88; Zn -0.82 2.35 0.74; O -0.28 1.91 -2.18; O -1.74 -0.32 2.85; O -0.62 -1.47 -3.01; Sn 2.78 -1.83 0.82; Zn -3.14 0.13 1.37; Sn 1.93 1.67 2.36; Sn -1.35 -3.07 -1.68; Zn 1.77 3.26 -0.66; O 1.68 0.26 -3.38; O 0.15 1.91 3.37"}}, "barrier_to_diffusion_eV": {"r²SCAN+rVV10": 1.52, "rev-vdW-DF2": 1.58, "PBE0-D3(BJ)": 1.5, "r²SCAN": 1.51}, "the_step_across_that_top_in_r²SCAN+rVV10": {"gas's_move_Å": 0.7, "film's_largest_move_Å": 1.1}}}, "notes_on_the_results": {"doubts": ["There is no value in cells 1 and 5. The film's own relaxation didn't converge.", "At cell 2's lowest site, the film's relaxation with the gas taken out failed, so that energy may include a settling of the film's own.", "At cell 3's highest top, the film's relaxation with the gas taken out failed, so that energy may include a settling of the film's own.", "In cell 3, 1 of r²SCAN+rVV10's relaxations to a site didn't converge, so a lower site may have been missed.", "Across cell 4's highest top the gas's centre moves only 0.7 Å, so there it only turns or shifts, and a lower path may avoid that."]}, "run_times": ["r²SCAN+rVV10 relaxation and vibrations of the free gas, in VASP (1 atoms): 50 s on 16 vCPUs (AMD EPYC).", "single points in r²SCAN+rVV10, then rev-vdW-DF2, then r²SCAN, then PBE0-D3(BJ), in VASP, 10 runs (1 to 106 atoms): 209 to 13,337 s each on 16 vCPUs (AMD EPYC, Intel Xeon).", "a relaxation of the film alone, in VASP, with no result, 4 runs: 3,365 to 5,158 s each on 16 vCPUs (AMD EPYC, Intel Xeon).", "r²SCAN+rVV10 relaxation of the film alone, in VASP, 5 runs (105 atoms): 911 to 7,518 s each on 16 vCPUs (AMD EPYC, Intel Xeon).", "the search for sites and paths with the learned potential PET-MAD-S 1.6, 3 runs (106 atoms): 2,277 to 8,105 s each on 16 vCPUs (AMD EPYC, Intel Xeon).", "r²SCAN+rVV10 relaxation of the gas at a site, in VASP, 10 runs (106 atoms): 557 to 3,705 s each on 16 vCPUs (AMD EPYC, Intel Xeon).", "r²SCAN+rVV10 search for the saddle at a top, in VASP, 29 runs (106 atoms): 1,078 to 23,826 s each on 16 vCPUs (AMD EPYC, Intel Xeon).", "r²SCAN+rVV10 relaxations from both sides of the highest top, in VASP, 3 runs (106 atoms): 6,391 to 9,171 s each on 16 vCPUs (AMD EPYC).", "single points in r²SCAN+rVV10, in VASP, 6 runs (105 atoms): 503 to 1,031 s each on 16 vCPUs (AMD EPYC, Intel Xeon).", "r²SCAN+rVV10 vibrations of the gas in the held film, in VASP, 6 runs (106 atoms): 1,440 to 4,408 s each on 16 vCPUs (AMD EPYC, Intel Xeon)."]}